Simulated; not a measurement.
{"formula": "K2U2SnTe6", "space_group": "C2/m", "property": "magnetic ordering temperature, exchange couplings and magnons", "method": {"name": "r²SCAN linear response, with a classical Monte Carlo", "program": "The DFT code and UppASD 6.0.2", "known_error": "Our tests had too few crystals with such spins to give its error."}, "notes": ["These values belong to the calculated collinear order, which may well not be the real one, and another order would have others.", "The spins are turned slightly, with all the electrons free to relax, and the energy is mapped on E = −Σ J e·e over pairs of unit vectors, so a positive J favours parallel spins.", "The response is on a k-mesh of 40 points, with 232 empty bands and a smearing of 0.05 eV.", "The Curie–Weiss temperature is much rougher than an ordering temperature, and can have the wrong sign where couplings compete.", "With the same couplings, quantum spins S would have mean-field and Curie–Weiss temperatures (S + 1)/S times as large as these classical ones.", "The remaining notes are on the crystal's structure and ground state.", "A partly filled 5f shell has several states in r²SCAN, and a calculation can end in one that is up to 0.1 eV per atom above the lowest, with another gap and another ranking of the magnetic orders.", "The ground state's moments on uranium are the spins alone, without the orbital moments that spin–orbit coupling brings. The real moments on uranium, and their order, may be quite different, or they may vanish.", "r²SCAN+rVV10 can choose the wrong magnetic order, or give one to a crystal that really has none."], "caution": "Some of these results are doubtful; see the notes after them.", "values": {"neel_temperature_K": null}, "structure": {"cell": {"a": 7.737, "b": 13.504, "c": 8.498, "beta": 107.04}, "sites": [["K", "4g", 0, 0.1619, 0], ["U", "4h", 0, 0.3326, 0.5], ["Sn", "2c", 0, 0, 0.5], ["Te", "4i", 0.2801, 0, 0.2871], ["Te", "8j", 0.2412, 0.1706, 0.7104]], "relaxed_in": "r²SCAN+rVV10", "starting_structure": "a calculated one from the Alexandria database"}, "ground_state": {"method": "r²SCAN+rVV10", "program": "dft", "energy_above_hull_meV_per_atom": 29, "magnetic_order": "antiferromagnetic"}, "notes_on_the_results": {"notes": ["Because of the f moments of U, none of the figures below is given as a value.", "In this calculation it is an insulator, with a gap of 0.43 eV. That is judged on a k-mesh, between whose points so narrow a gap may close. Its spins are U 2.03 μB, with what they induce around them. Spin–orbit coupling is left out, and the functional describes the f moments of U badly, so what follows may be far from the truth.", "The chief couplings in meV, each with the first atom's number of such neighbours and how their spins lie: U–U +54.3 (2 at 4.47 Å, parallel), +12.6 (1 at 4.52 Å, opposed), −3.2 (2 at 7.74 Å, parallel), −1.2 (4 at 7.78 Å, opposed), −0.02 (2 at 9.67 Å, parallel).", "All of one atom's couplings add up to: U +94.1 meV. In such a sum each counts as positive where it favours this order. The model fades them out between 7 and 14 Å, and each sum is of the faded ones, though the chief couplings are given whole. In the model, parallel spins lie 7.9 meV per spin below this order, with the structure held.", "Cooled in UppASD, the model ends in another collinear order, 8.0 meV per spin below this order. That gain is 14.5% of the cooled state's energy. In that state the U–U pairs at 4.52 Å that are opposed in this order have a mean cosine of +1.00, and the U–U pairs at 7.78 Å that are opposed in this order have a mean cosine of +1.00.", "In a classical Monte Carlo (UppASD) the cooled state orders at 99 K, against 426 K in mean field. That state isn't the collinear order that was calculated. Couplings from small turns may not hold so far from the calculated order, so they suggest only that turning some spins would lower it. In one direction its order has next to no stiffness, since its layers or chains are hardly coupled or since couplings cancel, and a lone layer or chain of such spins never quite orders. So the Monte Carlo's figure is only an estimate: the temperature at which the order spreads across the finite sample that was simulated, or across one of its layers. Whether and where the real crystal orders would depend on its anisotropy and on quantum fluctuations, which are left out. The Curie–Weiss temperature is +425 K for these classical spins.", "The remaining notes are on the crystal's structure and ground state.", "The ground state's band edges weren't searched for again with spin–orbit coupling, so its gap with that may be too wide.", "In r²SCAN+rVV10, a gap as narrow as this crystal's is often half the real one, or less."]}, "run_times": {"this_property": ["r²SCAN single point (22 atoms, 18 k-points, spin-polarised, light settings): 13 s on 16 vCPUs (AMD EPYC).", "r²SCAN single point with exchange couplings (22 atoms, 40 k-points, spin-polarised): 21 min on 32 vCPUs (Intel Xeon).", "UppASD, classical Heisenberg Monte Carlo temperature scan with the model's ground state (4 spins and 120 couplings per cell, supercells of some thousands of spins): 54 s on 16 vCPUs (AMD EPYC).", "Together these used 12 vCPU-hours."]}}